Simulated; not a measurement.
{"formula": "Cs2Pm2PaSe6", "space_group": "C2/m", "property": "relaxed structure and formation energy", "method": {"name": "r²SCAN+rVV10", "program": "our DFT code", "known_error": "On compounds of Pa to Cm in our tests, with or without rVV10, it missed over 50 measured formation enthalpies by 0.07 to 0.08 eV per atom and 147 volumes by 2.2% on average. Its competing phases and elements may have used any of our builds. Put on one zero, their energies agreed within 0.13 meV per atom in nine of ten, but about one magnetic run in fifty ended in another state."}, "notes": ["A learned potential took the relaxation's first steps, and DFT finished it. No distortion of lower symmetry was looked for, except any that an order of spins or orbitals brings, so the crystal may be unstable against one.", "The values with spin–orbit coupling rest on a further run, with no atom moved and the spins started along c. All the others leave it out. With Pa to Cm we haven't tested the coupling's effect on the formation energy against measurement, and it can differ much between functionals and between programs.", "The hull is built from a list of measured and predicted phases of these elements, in the same method. Most of those were relaxed by a learned potential and then loosely by DFT, which in a few left the potential's cell as it was.", "The density takes Pm's mass number as 145.", "A label such as Se1 counts that element's sites, in the structure's order.", "The formation energy is relative to bcc Cs, double hcp Pm, tetragonal Pa and trigonal Se.", "Our list of phases has no other structure of this formula, so none was compared.", "Few compounds of Pa have been made, so a missing competing phase is likelier than usual.", "Pm is calculated as trivalent, with its 4f electrons held in the core, so their moment and levels are left out. Its PAW file is pslibrary's, regenerated with an added f projector that was set by agreement with VASP.", "Holding 4f in the core leaves false steps in formation energy from one lanthanide to the next. The energy above the hull mostly cancels these steps. A frozen 4f shell overstates the lanthanides' contraction. In our r²SCAN tests against measured cells, insulators' volumes were typically 2% too large with Pr or Nd and 1 to 2% too small with Dy to Tm, against 0.5% too large with Y, La or Lu.", "A partly filled 5f shell has several states in r²SCAN, and a calculation can end in one that is up to 0.1 eV per atom above the lowest, with another gap and another ranking of the magnetic orders.", "The moments on protactinium are the spins alone, without the orbital moment, which opposes the spin and is usually as large or larger. The real moments on protactinium, and their order, may be quite different, or they may vanish.", "In our tests on compounds of Th, Pa and U, spin–orbit coupling's change in the formation energy was up to 0.08 eV per atom more positive in VASP than in our DFT code.", "Its values with spin–orbit coupling are our DFT code's without it, plus the changes that VASP finds in r²SCAN, since our DFT code can't add it with our PAW files that hold 4f electrons in the core.", "r²SCAN+rVV10 can choose the wrong magnetic order, or give one to a crystal that really has none."], "caution": "Some of these results are doubtful; see the notes after them.", "values": {"formation_energy_eV_per_atom": -1.93, "energy_above_hull_meV_per_atom": 0, "band_gap_eV": 0.69, "gap_is_direct": false, "least_direct_gap_eV": 0.71, "density_g_per_cm3": 5.26, "volume_Å3_per_atom": 36.15, "magnetic_order_without_4f_moments": "ferromagnetic", "kind_of_order_is_decided_in_this_method": false, "net_moment_without_4f_moments_μB_per_formula_unit": 1.0, "formation_energy_with_spin_orbit_eV_per_atom": -1.918, "band_gap_with_spin_orbit_eV": 0.6, "dimensions_of_bonding": 3, "is_polar": false, "nearest_neighbours_Å": {"Pa–Se": 2.87, "Pm–Se": 2.94, "Cs–Se": 3.61}, "neighbours": {"Cs": "6 Se (4 at 3.61 and 2 at 3.62 Å)", "Pm": "6 Se (2 at 2.94 and 4 at 2.95 Å) [PmSe₆ octahedron, angles 85 to 94°]", "Pa": "6 Se at 2.87 Å [PaSe₆ octahedron]", "Se1": "1 Pa at 2.87 Å, 2 Pm at 2.94 Å and 2 Cs at 3.61 Å", "Se2": "1 Pa at 2.87 Å, 2 Pm at 2.95 Å and 2 Cs at 3.61 and 3.62 Å"}, "lowest_mixture_of_other_formulas": [{"formula": "Cs2Pa2Se5", "space_group": "Cmce", "share_of_atoms": 0.409, "formation_energy_eV_per_atom": -1.666, "structure_is_from": "Alexandria"}, {"formula": "CsPmSe2", "space_group": "R-3m", "share_of_atoms": 0.364, "formation_energy_eV_per_atom": -2.035, "structure_is_from": "Alexandria"}, {"formula": "Pm2Se3", "space_group": "Pnma", "share_of_atoms": 0.227, "formation_energy_eV_per_atom": -2.23, "structure_is_from": "the Materials Project"}], "energy_above_that_mixture_meV_per_atom": -2}, "structure": {"cell": {"a": 7.368, "b": 12.738, "c": 8.836, "beta": 106.46}, "sites": [["Cs", "4g", 0, 0.1693, 0], ["Pm", "4h", 0, 0.3335, 0.5], ["Pa", "2c", 0, 0, 0.5], ["Se", "4i", 0.2617, 0, 0.3132], ["Se", "8j", 0.2264, 0.1628, 0.6871]], "relaxed_in": "r²SCAN+rVV10", "before_relaxation": {"source": "a calculated one from the Alexandria database", "space_group": "C2/m", "cell": {"a": 7.431, "b": 12.823, "c": 8.962, "beta": 106.44}, "sites": [["Cs", "4g", 0, 0.1692, 0], ["Pm", "4h", 0, 0.3334, 0.5], ["Pa", "2c", 0, 0, 0.5], ["Se", "4i", 0.2597, 0, 0.3159], ["Se", "8j", 0.2248, 0.1619, 0.6847]]}}, "notes_on_the_results": {"notes": ["Through its 6 Se, Pm shares edges with 3 Pm and 3 Pa. Through its 6 Se, Pa shares edges with 6 Pm. That count leaves out Cs.", "Promethium and protactinium have no stable isotopes, so this crystal is radioactive.", "The magnetic order is undecided, since the lowest states are too close to rank with confidence.", "The band gap is indirect, from Γ to the zone-boundary point k = (0, 1, 0). Both edges of the gap belong to the majority spin. The least direct gap within one spin lies at the zone-boundary point k = (0, 1, 0). r²SCAN puts the filled 5f levels of protactinium too high and the empty ones too low, so the real gap may be much wider than r²SCAN's. Here k is in the reciprocal axes of the conventional cell.", "In VASP's r²SCAN, the gap with spin–orbit coupling is 0.69 eV, against 0.78 eV without it."]}, "run_times": {"relaxation_and_ground_state": ["The learned potential PET-OMat, first guess at the structure, which DFT may not use (11 atoms): 8 s on 4 vCPUs (Intel Xeon).", "Our DFT code, r²SCAN+rVV10 single point, 6 runs (11 atoms): from 18 s (30 k-points, light settings) to 53 s (30 k-points, spin-polarised, light settings) on 4 vCPUs (Intel Xeon), summing to 3.3 min.", "Our DFT code, r²SCAN+rVV10 single point, 7 runs (spin-polarised): from 9 s (11 atoms, 42 k-points, light settings) to 43 s (11 atoms, 128 k-points) on 16 vCPUs, summing to 3.3 min.", "Our DFT code, r²SCAN+rVV10 relaxation, 3 runs (spin-polarised): from 12 s (11 atoms, 100 k-points, 2 steps) to 21 s (22 atoms, 50 k-points, 2 steps) on 16 vCPUs (AMD EPYC), summing to 46 s.", "Our DFT code, r²SCAN+rVV10 single point with band energies, 2 runs (11 atoms, 100 k-points, spin-polarised): 32 s (bands at 16 k-points) and 54 s (bands at 105 k-points) on 16 vCPUs (Intel Xeon)."]}}